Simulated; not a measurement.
{"material": "anatase TiO₂ with 2 Gd for Ti and 1 O vacancy in 16 formula units, in the lowest arrangement found, stress-free", "wanted": "its permittivity, soft modes and gap, as a capacitor's dielectric", "series": ["anatase TiO₂ with 2 M for Ti and 1 O vacancy in 16 formula units, in the lowest arrangement found, stress-free: M changes", "anatase TiO₂ with n times 2 Gd for Ti and 1 O vacancy, in the lowest arrangement found, stress-free: the share changes"], "method": "Plane-wave PAW DFT in VASP 6.6.1 (a patched build, r10 and r13), at 0 K and without spin, in a neutral periodic cell, Ti₁₄Gd₂O₃₁. It has a cutoff of 600 eV, mostly the GW potentials, a correction for Pulay stress, and 4 k-points, moved a quarter of a step off Γ. The 4f shell of Gd is held in the core. The learned potential PET-MAD relaxed all 49 distinct arrangements of the added and missing atoms. It then searched for distortions from 222 shaken starts, and PBEsol relaxed its lowest 6 minima and went on from the lowest. The arrangements had two searches, of which the second and longer favoured symmetric ones, and replaced the first only if PBEsol put it 3 meV per formula unit lower. Each functional relaxed the atoms and the lattice itself, and went on downhill wherever a vibration at Γ was unstable, alone or with a strain, whose stiffness was taken from the learned potential. So only distortions with this cell's period were tried. PBEsol had put 2 other forms of the anatase cell, with up to 11.0% less volume, within 21 meV per formula unit of its own, so r²SCAN+rVV10 and the LDA then relaxed them too. Since the functionals then had different forms of the anatase cell, PBEsol relaxed another functional's form too. That gave no minimum of this phase over 0.5 meV per formula unit below the one that each functional already had, which may be such a form itself. Each functional's values are for the lowest minimum of this phase that it reached, to within 0.5 meV per formula unit, and any force constants that it takes from PBEsol are for PBEsol's own relaxation of that form or of its start. Force constants are by central differences: along all 138 directions in PBEsol, and along the soft and polar ones (20 in r²SCAN+rVV10 and 47 in the LDA) in the others, with PBEsol's between the rest. Optical permittivities and Born charges are by perturbation theory, which VASP doesn't have for meta-GGAs. So each permittivity that is labelled r²SCAN+rVV10 has that functional's structure and forces, but PBEsol's optical part and Born charges on that structure. For fields of 1 MV/cm, the atoms are relaxed at fixed strain under the field's forces on their zero-field Born charges, with the symmetry that the field leaves. Gaps are on a finer mesh through Γ. A hybrid's is for the r²SCAN+rVV10 structure, as PBEsol's gap there plus the hybrid's change from it on a coarse mesh. The dielectric-dependent hybrid is PBE0 with its share of exact exchange set to 1 over PBEsol's mean optical permittivity there.", "definitions": "Permittivities are relative and at fixed strain, for one domain with classical ions at 0 K, and have no part from moving walls, hopping defects or carriers. a, b and c are the conventional axes of the ideal anatase structure, as this cell deforms them. Where it shears them, values along a, b and c are along the three perpendicular directions that lie nearest to them. A mean is a third of the trace. A numerical range is for every force constant being 0.1 eV/Å² stiffer or softer, and a permittivity is given as over a value where a direction that carries a dipole is too flat to resolve. The permittivity between two fields is the change in electric displacement over the change in field, each applied to the relaxed cell. An axis's soft mode is the lowest transverse vibration that gives at least a tenth of the ions' permittivity along it, or else the one that gives most. Where several give about a tenth, a slight change in the forces can change which that is. A negative frequency is an imaginary one. A polar distortion is one that allows a polarisation which the ions on their ideal sites wouldn't, and may be only a dopant's off-centring. Shifts are from the nearest ideal sites, less the anions' mean shift. Their polarisation has no part from the electrons, and includes that of the atoms that move around a dopant or vacancy, which isn't ferroelectricity. Space groups hold within 0.012 Å, and coordinations are Hoppe's effective ones. A cell's framework is the bonds of the cations on Ti's sites, up to 1.3 times each one's mean length. The cell counts as its phase while it keeps most of the ideal framework's bonds, gains few others, and keeps roughly its shape, so it may be tilted, distorted, or rebuilt around a dopant.", "known_errors": ["Against measurements, where the first method is judged by marks that were set beforehand. In these checks alone, a cell with any polar distortion counts as having a 1/ε of 0, since none of the measured crystals is ferroelectric.", "1/ε of rutile, anatase, SnO₂ and GeO₂ at room temperature, in r²SCAN+rVV10, PBEsol and the LDA: 7 values are off by a mean 27%, 31% and 21%, or with signs −23%, −31% and −19% (mark 20%). That misses.", "1/ε of rutile, titanates and BaZrO₃ under 50 K, in r²SCAN+rVV10, PBEsol and the LDA: 6 values are off by a mean 32%, 49% and 31%, or with signs −27%, −49% and −2.7% (mark 20%). That misses.", "1/ε between undoped oxides or their axes, in r²SCAN+rVV10, PBEsol and the LDA: 20 changes are off by 23%, 24% and 26% of their mean size (mark 50%); the sign is right in 20, 20 and 20 of 20 (mark 80%). That passes. Scored again afterwards, with each polar cell's own permittivity: 20 changes are off by 24%, 26% and 26% of their mean size; the sign is right in 20, 19 and 20 of 20.", "1/ε with doping or alloying, in rutile, perovskites and MgO, where Al in rutile has only a sign, in r²SCAN+rVV10, PBEsol and the LDA: 7 changes are off by 132%, 122% and 136% of their mean size (mark 50%); the sign is right in 8, 5 and 7 of 10 (mark 80%). That misses. Scored again afterwards, with each polar cell's own permittivity: 7 changes are off by 62%, 72% and 63% of their mean size; the sign is right in 8, 6 and 7 of 10.", "SrTiO₃'s permittivity between ±1 MV/cm at room temperature, from a fit that is probably extrapolated, and which of two directions in rutile a field lowers more, in r²SCAN+rVV10, PBEsol and the LDA: 1 value is off by 39%, 54% and 17%, or with signs 39%, 54% and 17% (mark 30%); the sign is right in 1, 1 and 1 of 1 (mark 100%). That misses.", "Undoped oxides' soft modes at room temperature, in r²SCAN+rVV10, PBEsol and the LDA: 11 values are off by a mean 17%, 27% and 15%, or with signs −14%, −27% and −9% (mark 15%). That misses.", "Undoped oxides' lattice constants at room temperature, in r²SCAN+rVV10, PBEsol and the LDA: 12 values are off by a mean 0.2%, 0.3% and 1.2%, or with signs −0.2%, −0.3% and −1.2% (mark 0.5%). That passes.", "Undoped oxides' optical permittivity, which for the first method is PBEsol's on its structure, in r²SCAN+rVV10, PBEsol and the LDA: 7 values are off by a mean 15%, 16% and 15%, or with signs 15%, 16% and 15% (mark 10%). That misses.", "Undoped oxides' gaps, mostly optical ones, in HSE06, the dielectric-dependent hybrid, r²SCAN+rVV10, PBEsol and the LDA: 18 values are off by a mean 8%, 6%, 29%, 42% and 40%, or with signs −2.6%, 3.0%, −29%, −42% and −40% (mark 10%); 11 changes are off by 38%, 20%, 38%, 48% and 43% of their mean size (mark 50%); the sign is right in 10, 11, 10, 9 and 10 of 11 (mark 80%). That passes.", "A ferroelectric cell's permittivity is that of one frozen domain. So a dopant or strain that makes it more polar can lower it here, and yet raise it at room temperature, by bringing the Curie point nearer. No such permittivity has a check against measurements.", "A finer k-mesh moved a soft mode's force constant by up to 0.1 eV/Å² in rutile, anatase and SrTiO₃, which is about 3% of a permittivity of 100, and 30% of one of 1,000. Equivalent axes can differ by as much. Four cases were repeated whole on finer meshes, which moved their gaps by under 1%.", "In the first 63 repeats in Quantum ESPRESSO, with other potentials, PBEsol's 1/ε differed by a median 3%. Soft crystals differed more: KTaO₃'s permittivity was about 330 here and 2,500 there, and BaO's 109 and 75.", "A doped cell is one arrangement, and not an average over them. So the arrangement, and the cell's shape, can decide the sign of a change, and of a trend with the share.", "The learned potential slightly favours polar forms. Of the first 135 cells that were searched again from another seed, two ended lower, by 1 and 4 meV per formula unit. "], "doubts": ["Some of these results are doubtful; see the notes after them."], "static_permittivity_along_a_b_c": {"PBEsol": [50.1, 38.3, 22.6]}, "mean_static_permittivity": {"PBEsol": 37.0}, "principal_static_permittivities": {"PBEsol": [21.8, 38.7, 50.5]}, "optical_permittivity_along_a_b_c": {"PBEsol": [6.05, 5.82, 5.52]}, "along each form's most polarisable axis (b in r²SCAN+rVV10 and the LDA, by r²SCAN+rVV10's values; a in PBEsol)": {"static_permittivity's_numerical_range": {"PBEsol": [49.1, 51.1]}, "permittivity_between_fields_of_±1_MV_per_cm": {"PBEsol": 80.6}, "energy_stored_in_each_field_J_per_cm3": {"PBEsol": [2.26, 2.02]}}, "soft_mode_along_a_b_c_per_cm": {"PBEsol": [238, 252, 340]}, "its_share_of_the_ions'_permittivity": {"PBEsol": [0.13, 0.12, 0.17]}, "the_cell's_lowest_and_highest_optical_vibration_per_cm": {"PBEsol": [50, 868]}, "gap_eV": {"PBEsol": 2.21, "HSE06": 4.28, "dielectric-dependent hybrid": 4.14}, "dielectric-dependent_hybrid's_share_of_exact_exchange": 0.156, "space_group": {"r²SCAN+rVV10": "P1, whose arrangement is itself polar", "PBEsol": "P1, with a polar distortion", "LDA": "P1, whose arrangement is itself polar"}, "a_b_c_A": {"PBEsol": [3.811, 3.781, 10.052]}, "angles_deg": {"PBEsol": [89.7, 90.1, 90.0]}, "volume_per_formula_unit_A3": {"PBEsol": 36.21}, "changes": {"from": "anatase TiO₂, stress-free", "1000 over the mean static permittivity": {"PBEsol": 7.7, "methods_agree_on_the_sign": "yes"}, "the permittivity between fields of ±1 MV/cm along the most polarisable axis": {"PBEsol": 18.0, "methods_agree_on_the_sign": "no"}, "the gap, in eV": {"PBEsol": 0.07, "HSE06": 0.59, "dielectric-dependent hybrid": 0.64, "methods_agree_on_the_sign": "yes"}}, "notes_on_the_results": {"doubts": ["The anatase cell ends in another form in PBEsol than in r²SCAN+rVV10 and the LDA, so their values are for different structures, in which some distances differ by about 1.5 Å or more, even at one volume.", "From some starts the learned potential relaxed the anatase cell into another structure, which it put about 27 meV per formula unit lower, so that cell is probably only metastable.", "The anatase cell may be better seen as another phase, since in r²SCAN+rVV10 and the LDA 3 of its Ti's octahedra have twisted into trigonal prisms.", "The anatase cell is partly rebuilt, since in r²SCAN+rVV10 its framework has 11 bonds that the ideal phase lacks.", "The anatase cell is partly rebuilt, since in the LDA its framework has 12 bonds that the ideal phase lacks.", "The functionals end in different forms of the anatase cell, whose framework's bonds number 97 in r²SCAN+rVV10, 92 in PBEsol and 99 in the LDA.", "In PBEsol and the LDA a field of 1 MV/cm seems to switch the cell to another polarisation or form, which may even lie slightly lower, so the permittivity between the fields includes that jump, and may not be reversible.", "In PBEsol and the LDA the cell is polar, so its permittivity may be a frozen ferroelectric's, and far from that at room temperature."]}, "run_times": ["a search with the learned potential PET-MAD (47 atoms): 507 s on 16 vCPUs (Intel Xeon).", "a search with the learned potential PET-MAD (47 atoms): 572 s on 32 vCPUs (AMD EPYC).", "PBEsol relaxation in VASP, 11 runs (47 atoms): 239 to 1,265 s each on 32 vCPUs (AMD EPYC, Intel Xeon).", "PBEsol forces on displaced atoms in VASP, 22 runs (47 atoms): 1,340 to 3,718 s each on 32 vCPUs (AMD EPYC, Intel Xeon).", "r²SCAN+rVV10 relaxation in VASP, 5 runs (47 atoms): 858 to 1,414 s each on 32 vCPUs (AMD EPYC, Intel Xeon).", "PBEsol permittivity and Born charges by perturbation theory in VASP, 3 runs (47 atoms): 1,249 to 3,278 s each on 32 vCPUs (AMD EPYC, Intel Xeon).", "r²SCAN+rVV10 forces on displaced atoms in VASP, 12 runs (47 atoms): 746 to 2,355 s each on 32 vCPUs (AMD EPYC, Intel Xeon).", "LDA relaxation in VASP, 5 runs (47 atoms): 186 to 1,218 s each on 32 vCPUs (AMD EPYC, Intel Xeon).", "LDA forces on displaced atoms in VASP, 12 runs (47 atoms): 155 to 3,163 s each on 32 vCPUs (AMD EPYC, Intel Xeon).", "r²SCAN+rVV10 relaxation under constant forces in VASP, 2 runs (47 atoms): 1,714 to 2,078 s each on 32 vCPUs (AMD EPYC, Intel Xeon).", "r²SCAN+rVV10 levels on a fine mesh in VASP (47 atoms): 905 s on 32 vCPUs (Intel Xeon).", "PBEsol relaxation under constant forces in VASP, 2 runs (47 atoms): 339 to 972 s each on 32 vCPUs (AMD EPYC).", "PBEsol levels on a fine mesh in VASP, 3 runs (47 atoms): 843 to 1,008 s each on 32 vCPUs (AMD EPYC, Intel Xeon).", "LDA permittivity and Born charges by perturbation theory in VASP (47 atoms): 1,510 s on 32 vCPUs (AMD EPYC).", "LDA relaxation under constant forces in VASP, 3 runs (47 atoms): 165 to 1,269 s each on 32 vCPUs (AMD EPYC, Intel Xeon).", "LDA levels on a fine mesh in VASP (47 atoms): 477 s on 32 vCPUs (Intel Xeon).", "HSE06 single point in VASP, 2 runs (47 atoms): 1,262 to 1,396 s each on 32 vCPUs (AMD EPYC).", "dielectric-dependent hybrid single point in VASP (47 atoms): 1,319 s on 32 vCPUs (AMD EPYC).", "a relaxation with the learned potential PET-MAD (47 atoms): 143 s on 8 vCPUs (AMD EPYC)."]}